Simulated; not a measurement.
{"formula": "Sc3Ta2WC6", "space_group": "C2/m", "property": "optical response and colour of a metal", "method": {"name": "r²SCAN", "program": "dft", "known_error": "In our tests on 21 metals, its reflectance near 633 nm missed the measured one by 4 percentage points in the median, but by 19 to 28 in copper, TiN and AuAl₂, and in an earlier test by 38 in VN."}, "notes": ["The spectrum is that of independent particles, without local fields or spin–orbit coupling. The free electrons' damping isn't calculated, but taken as 0.1 eV. The transitions between bands are smeared by 0.1 eV, and their lifetimes, which would smooth peaks and dips, are left out.", "A reflectance is a flat surface's at normal incidence, and the colour is that of its mirror reflection in daylight. They and ε are means over polarisations. The film is free-standing and has that mean ε, and the sunlight is AM1.5G. The sphere is far smaller than the wavelength, and a value for a range is a mean over photon energy.", "The lowest plasmon is taken as the first energy at which ε₁ rises through zero with an ε₂ under 2, or under 5 if that zero is sharp. The strongest peak of energy loss can lie far higher. Over 8 eV ε₁ often grazes zero, so the plasmon can be many eV wide, and another zero could have counted. Its energy hasn't been tested against measurement."], "structure": {"cell": {"a": 5.488, "b": 9.504, "c": 5.589, "beta": 109.1}, "sites": [["Sc", "2a", 0, 0, 0], ["Sc", "4g", 0, 0.3331, 0], ["Ta", "4h", 0, 0.1665, 0.5], ["W", "2d", 0, 0.5, 0.5], ["C", "4i", 0.248, 0, 0.7328], ["C", "8j", 0.2424, 0.3351, 0.7326]], "relaxed_in": "r²SCAN", "starting_structure": "a calculated one from the Alexandria database"}, "values": {"unscreened_plasma_energy_of_free_electrons_eV": 4.42, "least_unscreened_plasma_energy_over_polarisations_eV": 4.32, "polarisation_of_plasmon_and_onset": "none, as they are those of the mean ε", "lowest_plasmon_eV": 21.99, "interband_onset_eV": null, "reflectance_percent": {"450 nm": 42, "550 nm": 45, "633 nm": 47, "650 nm": 47}, "permittivity_at_633_nm": {"ε1": 4.8, "ε2": 17}, "interband_ε2": {"0.5 eV": 17, "0.75 eV": 13, "1 eV": 11, "1.25 eV": 12, "1.5 eV": 16, "2 eV": 17, "3 eV": 9.8, "5 eV": 10}, "colour_CIELAB": {"L*": 73, "a*": 0, "b*": 4, "C*": 4}, "sunlight_absorbed_by_an_opaque_piece_percent": 52, "daylight_through_a_10_nm_film_percent": 29, "width_of_hyperbolic_range_eV": 0.0, "absorption_of_a_small_sphere_in_water_um2_per_um3": {"400 to 700 nm": 15, "700 to 1350 nm": 7.1}, "mean_interband_ε2_from_800_to_2500_nm": 13}, "ground_state": {"method": "r²SCAN", "program": "dft", "energy_above_hull_meV_per_atom": 0, "magnetic_order": "none"}, "notes_on_the_results": {"notes": ["The free electrons' plasma energy is 4.42 eV (4.5 at 8° from a, 4.4 along b and 4.3 nearly perpendicular to the ab plane). The mean ε₁ first rises through zero at 1.05 eV, but with an ε₂ of 13 that is too damped to count as a plasmon. The lowest zero that is sharp, or has little loss, is the plasmon at 21.99 eV.", "Up to 8 eV, the mean ε₂ of the transitions between bands has local peaks of 18 at 1.8 eV and 11 at 4.7 eV. It is already over 1 at 0.3 eV, the lowest energy that is looked at, so no onset is given. A clear window, in which it stays under 1 just above the plasmon, is looked for only where the plasmon lies under 5 eV.", "At 633 nm, depending on the polarisation, the reflectance runs from 41 to 50%, a contrast of 9 points.", "Between 0.5 and 5 eV, a small sphere of it in water absorbs with its most prominent peak at 1.05 eV, where its cross-section for each volume is 8.7 μm² per μm³ and ε is −2.6 + 9.6i for the polarisation that absorbs most. By 5 eV that cross-section has risen further, to 40. The sphere's plasmon needs ε₁ near −3.5 and a small ε₂.", "From 1.01 eV to 1.11 eV, ε₁ is negative for one polarisation and positive for another, and that is the widest of several such stretches. But to count as hyperbolic it has to be larger in size than ε₂ in both, and no such range is 0.05 eV wide. Within that stretch it comes nearest at 1.07 eV, where ε is −1.8 + 9.6i nearly perpendicular to the ab plane and 2.5 + 14i at 7° from a."]}, "run_times": {"this_property": ["r²SCAN single point with independent-particle optics (12 atoms, 8×8×8 k-mesh, 127 bands, k·p interpolation between the k-points): 55 s on 16 vCPUs (AMD EPYC)."]}}